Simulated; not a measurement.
{"formula": "Sr4Ir2Zn3", "space_group": "C2/m", "property": "optical response and colour of a metal", "method": {"name": "r²SCAN", "program": "dft", "known_error": "In our tests on 21 metals, its reflectance near 633 nm missed the measured one by 4 percentage points in the median, but by 19 to 28 in copper, TiN and AuAl₂, and in an earlier test by 38 in VN."}, "notes": ["The spectrum is that of independent particles, without local fields or spin–orbit coupling. The free electrons' damping isn't calculated, but taken as 0.1 eV. The transitions between bands are smeared by 0.1 eV, and their lifetimes, which would smooth peaks and dips, are left out.", "A reflectance is a flat surface's at normal incidence, and the colour is that of its mirror reflection in daylight. They and ε are means over polarisations. The film is free-standing and has that mean ε, and the sunlight is AM1.5G. The sphere is far smaller than the wavelength, and a value for a range is a mean over photon energy.", "The lowest plasmon is taken as the first energy at which ε₁ rises through zero with an ε₂ under 2, or under 5 if that zero is sharp. The strongest peak of energy loss can lie far higher. Over 8 eV ε₁ often grazes zero, so the plasmon can be many eV wide, and another zero could have counted. Its energy hasn't been tested against measurement."], "structure": {"cell": {"a": 16.437, "b": 4.127, "c": 7.544, "beta": 109.28}, "sites": [["Sr", "4i", 0.2313, 0, 0.1857], ["Sr", "4i", 0.4279, 0, 0.6337], ["Ir", "4i", 0.4096, 0, 0.0479], ["Zn", "2a", 0, 0, 0], ["Zn", "4i", 0.097, 0, 0.7654]], "relaxed_in": "r²SCAN", "starting_structure": "a calculated one from the Alexandria database"}, "values": {"unscreened_plasma_energy_of_free_electrons_eV": 2.73, "least_unscreened_plasma_energy_over_polarisations_eV": 2.21, "polarisation_of_plasmon_and_onset": "in the direction in which the crystal conducts best", "lowest_plasmon_eV": 8.16, "interband_onset_eV": null, "reflectance_percent": {"450 nm": 40, "550 nm": 45, "633 nm": 49, "650 nm": 49}, "permittivity_at_633_nm": {"ε1": -2.5, "ε2": 11}, "interband_ε2": {"0.5 eV": 59, "0.75 eV": 44, "1 eV": 28, "1.25 eV": 19, "1.5 eV": 16, "2 eV": 11, "3 eV": 7.8, "5 eV": 3.8}, "plasmonic_quality_−ε1/ε2_at_633_nm": 0.23, "colour_CIELAB": {"L*": 73, "a*": 1, "b*": 6, "C*": 6}, "sunlight_absorbed_by_an_opaque_piece_percent": 46, "daylight_through_a_10_nm_film_percent": 42, "width_of_hyperbolic_range_eV": 0.0, "absorption_of_a_small_sphere_in_water_um2_per_um3": {"400 to 700 nm": 25, "700 to 1350 nm": 8.0}, "mean_interband_ε2_from_800_to_2500_nm": 32}, "ground_state": {"method": "r²SCAN", "program": "dft", "energy_above_hull_meV_per_atom": 54, "magnetic_order": "none"}, "notes_on_the_results": {"notes": ["The free electrons' plasma energy is 2.73 eV (3.2 along b, 2.7 along c and 2.2 perpendicular to the bc plane). The plasmon is given for light polarised in the direction in which the crystal conducts best. That polarisation's ε₁ first rises through zero at 6.33 eV, but with an ε₂ of 2.0 that is too damped to count as a plasmon. With such a loss a zero counts only if its width is under a fifth of its energy, and this one's width is 2.52 eV. The lowest zero that is sharp, or has little loss, is the plasmon at 8.16 eV.", "For light polarised in the direction in which the crystal conducts best, the ε₂ of the transitions between bands is already over 1 at 0.3 eV, the lowest energy that is looked at, so no onset is given. A clear window, in which it stays under 1 just above the plasmon, is looked for only where the plasmon lies under 5 eV.", "At 633 nm, by axis, ε is −9.5 + 13i along b, −0.62 + 8.4i at 14° from c and 2.5 + 12i at 33° from a. Depending on the polarisation, the reflectance runs from 38 to 65%, a contrast of 27 points.", "The absorption of a small sphere of it in water has no strong, clear peak between 0.5 and 5 eV, but rises to 100 μm² per μm³ by 5 eV. The sphere's plasmon needs ε₁ near −3.5 and a small ε₂.", "From 0.91 eV to 4.54 eV, ε₁ is negative for one polarisation and positive for another, and that is the widest of several such stretches. But to count as hyperbolic it has to be larger in size than ε₂ in both, and no such range is 0.05 eV wide. Within that stretch it comes nearest at 2.91 eV, where ε is −3.7 + 7.1i along b and 3.2 + 6.2i at 39° from c."]}, "run_times": {"this_property": ["r²SCAN single point with independent-particle optics (9 atoms, 288 k-points, 154 bands, k·p interpolation between the k-points): 45 s on 16 vCPUs (AMD EPYC)."]}}